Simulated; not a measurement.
{"formula": "MnCO3", "space_group": "R-3c", "property": "Bader charges", "method": {"name": "r²SCAN+U (U = 1.7 eV on Mn), with Bader's analysis of the density", "program": "our DFT code", "known_error": "In our tests on over 100 crystals, our DFT code's and VASP's mean charges of an element differed by 0.01 e in the median, and by about 0.3 e at most, in perchlorates, where our DFT code's match a calculation with all the electrons."}, "notes": ["A Bader charge is not an oxidation state: in a salt it's usually smaller, and in an alloy it also counts how the atoms share the space.", "Our own script averages the atoms' charges, and gives any maximum of the density on a bond between two like atoms of a non-metal or metalloid to those atoms.", "The remaining notes are on the crystal's structure and ground state.", "In our tests on oxides of divalent Mn or Ni, the gap in r²SCAN with a U was mostly too narrow, by up to 1.8 eV.", "r²SCAN+U can choose the wrong magnetic order, or give one to a crystal that really has none."], "structure": {"cell": {"a": 4.784, "c": 15.609}, "sites": [["Mn", "6b", 0, 0, 0], ["C", "6a", 0, 0, 0.25], ["O", "18e", 0.2688, 0, 0.25]], "relaxed_in": "r²SCAN+U (U = 1.7 eV on Mn)", "starting_structure": "a calculated one from the Materials Project"}, "values": {"mean_charges_e": {"Mn": 1.62, "C": 2.37, "O": -1.33}, "mean_basin_volumes_Å3": {"Mn": 10.0, "C": 3.0, "O": 12.9}}, "ground_state": {"method": "r²SCAN+U", "program": "our DFT code", "energy_above_hull_meV_per_atom": 0, "magnetic_order": "antiferromagnetic"}, "notes_on_the_results": {"notes": ["The remaining notes are on the crystal's structure and ground state.", "The crystal's relaxation began in space group Cc with 10 atoms in the primitive cell, and ended within 0.03 Å of the higher symmetry of space group R-3c."]}, "run_times": {"this_property": ["Our DFT code, r²SCAN+U single point with Bader charges (10 atoms, 384 k-points, spin-polarised): 38 s on 16 vCPUs (Intel Xeon)."]}}